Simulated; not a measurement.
{"formula": "CuP4S3Br", "space_group": "Cmce", "property": "refractive index and optical absorption", "method": {"name": "r²SCAN+rVV10 by independent particles, moved to HSE06's gap, without excitons, local fields, phonons or spin–orbit coupling", "program": "dft", "known_error": "In our tests on 54 crystals with direct gaps over 1.2 eV, it missed the refractive index measured below the gap by 3% on average, while Abbe numbers were about a quarter too high, and absorption near the edge was often only half the measured."}, "notes": ["Local fields would lower the index and the absorption most for light polarised perpendicular to its chains.", "The onsets share the error of HSE06's gap. In our tests on 80 compounds of Cu or Ag, HSE06 missed the measured gap by 0.35 eV on average, and was usually too narrow.", "Coordinates of k are in the reciprocal axes of the conventional cell.", "The remaining notes are on the crystal's structure and ground state.", "r²SCAN binds monovalent Cu in halides too weakly against divalent Cu and the metal, by 0.3 to 0.5 eV for each Cu atom in our tests against measurement. So it makes the real CuCl, CuBr and CuI unstable, and halides with less Cu too stable.", "r²SCAN+rVV10 puts Cu's and Ag's filled d levels too high, so such a compound's gap is typically 0.6 to 1.1 eV too narrow, and can close."], "structure": {"cell": {"a": 7.532, "b": 21.944, "c": 10.105}, "sites": [["Cu", "8d", 0.1894, 0, 0], ["P", "8f", 0, 0.1202, 0.28], ["P", "8f", 0, 0.2172, 0.5328], ["P", "16g", 0.1476, 0.082, 0.4573], ["S", "8f", 0, 0.2138, 0.3234], ["S", "16g", 0.2149, 0.1577, 0.5717], ["Br", "8f", 0, 0.0298, 0.8131]], "relaxed_in": "r²SCAN+rVV10", "starting_structure": "a calculated one from the Materials Project"}, "values": {"refractive_index_at_long_wavelengths": 2.44, "electronic_permittivity": 5.97, "refractive_index_at_589_nm": 2.59, "refractive_index_at_589_nm_by_polarisation": {"along a": 2.53, "along b": 2.75, "along c": 2.5}, "birefringence_at_long_wavelengths": 0.196, "birefringence_at_589_nm": 0.244, "abbe_number": null, "onset_of_direct_absorption_at_1_per_μm_eV": 2.97, "onset_above_band_gap_eV": 0.31, "onset_of_direct_absorption_at_10_per_μm_eV": 3.72, "direct_absorption_at_589_nm_per_μm": 0, "efficiency_of_an_ideal_solar_cell_0.5_μm_thick_by_direct_absorption_percent": 5.0}, "ground_state": {"method": "r²SCAN+rVV10", "program": "dft", "energy_above_hull_meV_per_atom": 2, "magnetic_order": "none"}, "notes_on_the_results": {"notes": ["Every transition is moved up by 0.90 eV, which makes the least direct gap 2.74 eV, as in HSE06. The band gap in HSE06 is 2.66 eV, and without phonons nothing is absorbed between the two.", "The transition across r²SCAN+rVV10's least direct gap, at a point near k = (0, 0.48, 0), is weak: its Kane energy 2|p|²/m is 0.03 eV, as a mean over polarisations (0.08 along a, 0.00 along b and 0.00 along c). The first transition at that point whose mean Kane energy is 1 eV or more lies 1.37 eV higher.", "The polarisations' onsets lie close together: their spread, from where one reaches 1 per μm to where all do, is 0.04 eV.", "Up to 10 eV, the mean ε₂, smoothed by 0.1 eV, has peaks of 7.7 at 6.0 eV and 7.4 at 7.6 eV.", "The mean index rises by 0.1384 from 656 to 486 nm, for an Abbe number of 11.5, which doesn't count, since the crystal absorbs at or near those wavelengths.", "Sunlight (AM1.5G) offers 4.4 mA/cm² above the band gap of 2.66 eV, of which a film 500 nm thick on a mirror, with no reflection at its front, absorbs 2.3 by direct transitions. With only the radiative loss of a perfect absorber with that gap, a film's efficiency would be 5.0%."]}, "run_times": {"this_property": ["HSE06 single point with band energies (36 atoms, 15 k-points, bands at 7 k-points): 43 s on 32 vCPUs (AMD EPYC).", "r²SCAN+rVV10 single point with independent-particle optics (36 atoms, 24 k-points, 12-point k-mesh for the optics, 282 bands, k·p interpolation between the k-points): 47 s on 16 vCPUs (AMD EPYC).", "r²SCAN+rVV10 single point with independent-particle optics (36 atoms, 24 k-points, 1 k-point for the optics, 60 empty bands): 37 s on 16 vCPUs (AMD EPYC).", "Together these used 45 vCPU-minutes."]}}